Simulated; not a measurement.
{"formula": "SrPuRuO6", "space_group": "P-31c", "property": "refractive index and optical absorption", "method": {"name": "r²SCAN by independent particles, moved to HSE06's gap, without excitons, local fields, phonons or spin–orbit coupling", "program": "dft", "known_error": "We have no test on magnets, and in our tests on 54 other crystals with direct gaps over 1.2 eV, it missed the refractive index measured below the gap by 3% on average."}, "notes": ["Spin–orbit coupling, which is left out, splits a partly filled f shell, and may change the gap and this spectrum markedly.", "The onsets share the error of HSE06's gap. We have no test on such magnets, and in our tests on four magnetic dioxides of actinides HSE06 missed the measured gap by 0.3 eV on average.", "The remaining notes are on the crystal's structure and ground state.", "A partly filled 5f shell has several states in r²SCAN, and a calculation can end in one that is up to 0.1 eV per atom above the lowest, with another gap and another ranking of the magnetic orders.", "r²SCAN puts the filled 5f levels of plutonium too high and the empty ones too low, so the real gap may be much wider than r²SCAN's, as it was by 1.5 to 2 eV in our tests of three dioxides.", "With spin–orbit coupling a gap in r²SCAN is usually too narrow, so it needn't be nearer the real one than the gap without.", "The magnetic orders were compared without spin–orbit coupling, which is strong on Ru, and can change which is lowest.", "r²SCAN can choose the wrong magnetic order, or give one to a crystal that really has none."], "caution": "Some of these results are doubtful; see the notes after them.", "values": {"refractive_index_at_long_wavelengths": 2.29, "electronic_permittivity": 5.25, "refractive_index_at_589_nm": 2.51, "refractive_index_at_589_nm_by_polarisation": {"across c": 2.67, "along c": 2.15}, "birefringence_at_long_wavelengths": 0.38, "birefringence_at_589_nm": 0.57, "abbe_number": null, "onset_of_direct_absorption_at_1_per_μm_eV": 2.56, "onset_above_band_gap_eV": 0.26, "onset_of_direct_absorption_at_10_per_μm_eV": 2.68, "direct_absorption_at_589_nm_per_μm": 0, "efficiency_of_an_ideal_solar_cell_0.5_μm_thick_by_direct_absorption_percent": 11.2}, "structure": {"cell": {"a": 5.441, "c": 10.562}, "sites": [["Sr", "2b", 0, 0, 0], ["Pu", "2c", "1/3", "2/3", 0.25], ["Ru", "2d", "2/3", "1/3", 0.25], ["O", "12i", 0.0235, 0.3801, 0.6467]], "relaxed_in": "r²SCAN", "starting_structure": "a calculated one from the Alexandria database"}, "ground_state": {"method": "r²SCAN", "program": "dft", "energy_above_hull_meV_per_atom": 70, "magnetic_order": "antiferromagnetic"}, "notes_on_the_results": {"notes": ["Every transition is moved up by 1.42 eV, which makes the least direct gap 2.42 eV, as in HSE06. The band gap in HSE06 is 2.30 eV, and without phonons nothing is absorbed between the two.", "The transition across r²SCAN's least direct gap is forbidden or nearly so: its Kane energy 2|p|²/m is under 0.01 eV. No transition at that point up to 3.0 eV higher has a mean Kane energy of 1 eV.", "Some polarisation reaches 1 per μm at 2.49 eV, and at 2.63 eV all of them do, a spread of 0.13 eV.", "Up to 9 eV, the mean ε₂, smoothed by 0.1 eV, has 5 peaks, of which the lowest in energy and the most prominent are 4.5 at 3.1 eV, 4.6 at 4.2 eV, 4.7 at 7.8 eV and 5.0 at 8.4 eV.", "The mean index rises by 0.3811 from 656 to 486 nm, for an Abbe number of 4.0, which doesn't count, since the crystal absorbs at or near those wavelengths.", "Sunlight (AM1.5G) offers 8.9 mA/cm² above the band gap of 2.30 eV, of which a film 500 nm thick on a mirror, with no reflection at its front, absorbs 6.1 by direct transitions. With only the radiative loss of a perfect absorber with that gap, a film's efficiency would be 11.2%. That is as uncertain as the absorption near the edge.", "The shift exceeds the gap that it corrects, so the strength of the absorption near the edge is uncertain. Where that absorption is strong, the index is uncertain too, even at long wavelengths. In a magnet one shift for all transitions is crude, and those within an ion's own shell, which colour many such crystals, are missing. Its magnetic order, with its orbitals, has less symmetry than the given structure, and so adds to any difference between polarisations. Domains, or warmth, would average that part out. With Pu, spin–orbit coupling could lower the edge by anything from almost nothing to about 1.2 eV, and no value from this spectrum is corrected for that. If p, d or f levels of Pu form a band edge, spin–orbit coupling mixes them, which can brighten a weak or forbidden transition, though not one that parity forbids, and can shrink the spread between polarisations. r²SCAN misplaces the f levels of Pu, so the transitions from or to them are unreliable.", "The order of its spins splits polarisations that the given structure makes alike, so the spread of the onsets is unsure, and the birefringence may owe something to that order.", "The remaining notes are on the crystal's structure and ground state.", "The ground state's moments on plutonium are the spins alone, without the orbital moments that spin–orbit coupling brings. The real moments on plutonium, and their order, may be quite different, or they may vanish.", "In its magnetic order, a distortion shifts atoms by up to 0.02 Å, which is averaged out in the structure that is given.", "The ground state's band edges weren't searched for again with spin–orbit coupling, so its gap with that may be too wide."]}, "run_times": {"this_property": ["HSE06 single point with band energies, 2 runs (36 atoms, 16 k-points, bands at 7 k-points, spin-polarised): 47 to 58 min each on 32 vCPUs (Intel Xeon).", "PBEsol+U single point, 2 runs (36 atoms, 6 k-points, spin-polarised): 38 to 70 s each on 4 vCPUs (Intel Xeon).", "PBEsol+U search for the lowest filling of the orbitals (36 atoms, 6 k-points, spin-polarised, light settings): 15 min on 4 vCPUs (Intel Xeon).", "HSE06 single point with band energies, with its SCF unconverged (36 atoms, 16 k-points, bands at 7 k-points, spin-polarised): 4.5 min on 32 vCPUs (Intel Xeon).", "r²SCAN single point with independent-particle optics, 2 runs (36 atoms, 96 k-points, spin-polarised): 13 min (1 k-point for the optics, 135 empty bands) and 49 min (201 empty bands, k·p interpolation between the k-points) on 32 vCPUs.", "r²SCAN single point with independent-particle optics, with its SCF unconverged (36 atoms, 96 k-points, 1 k-point for the optics, 135 empty bands, spin-polarised): 7.3 min on 16 vCPUs (Intel Xeon).", "Together these used 94 vCPU-hours."]}}